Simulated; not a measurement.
{"formula": "Sr2AgWO6", "space_group": "C2/m", "property": "refractive index and optical absorption", "method": {"name": "r²SCAN by independent particles, moved to HSE06's gap, without excitons, local fields, phonons or spin–orbit coupling", "program": "dft", "known_error": "We have no test on magnets, and in our tests on 54 other crystals with direct gaps over 1.2 eV, it missed the refractive index measured below the gap by 3% on average."}, "notes": ["The onsets share the error of HSE06's gap. We have no test on such magnets, and in our tests on 44 magnetic insulators of 3d metals HSE06 missed the measured gap by 0.7 eV on average.", "The remaining notes are on the crystal's structure and ground state.", "r²SCAN can choose the wrong magnetic order, or give one to a crystal that really has none."], "caution": "Some of these results are doubtful; see the notes after them.", "values": {"refractive_index_at_long_wavelengths": 2.53, "electronic_permittivity": 6.47, "refractive_index_at_589_nm": 3.16, "refractive_index_at_589_nm_by_polarisation": {"along c": 3.31, "along b": 4.01, "perpendicular to the bc plane": 2.17}, "birefringence_at_long_wavelengths": 0.664, "birefringence_at_589_nm": 1.842, "abbe_number": null, "onset_of_direct_absorption_at_1_per_μm_eV": 2.01, "onset_above_band_gap_eV": 0.12, "onset_of_direct_absorption_at_10_per_μm_eV": 2.01, "direct_absorption_at_589_nm_per_μm": 75, "efficiency_of_an_ideal_solar_cell_0.5_μm_thick_by_direct_absorption_percent": 20.9}, "structure": {"cell": {"a": 10.248, "b": 5.563, "c": 5.63, "beta": 120.78}, "sites": [["Ag", "2a", 0, 0, 0], ["Sr", "4i", 0.2453, 0, 0.7288], ["W", "2d", 0, 0.5, 0.5], ["O", "4i", 0.2959, 0, 0.2029], ["O", "8j", 0.0562, 0.2577, 0.3225]], "relaxed_in": "r²SCAN", "starting_structure": "a calculated one from the Alexandria database"}, "ground_state": {"method": "r²SCAN", "program": "dft", "energy_above_hull_meV_per_atom": 74, "magnetic_order": "antiferromagnetic"}, "notes_on_the_results": {"notes": ["Every transition is moved up by 1.25 eV, which makes the least direct gap 2.01 eV, as in HSE06. The band gap in HSE06 is 1.89 eV, and without phonons nothing is absorbed between the two.", "The transition across r²SCAN's least direct gap is weak: its Kane energy 2|p|²/m is 0.09 eV, as a mean over polarisations. No transition at that point up to 3.0 eV higher has a mean Kane energy of 1 eV. But absorption is strong just above that gap, so the transition across the least direct gap doesn't describe the edge.", "Up to 9 eV, the mean ε₂, smoothed by 0.1 eV, has 5 peaks, of which the lowest in energy and the most prominent are 15 at 2.1 eV, 6.3 at 3.1 eV, 7.6 at 6.4 eV and 3.3 at 8.3 eV.", "Light of 589 nm lies above the direct gap, so the index there is the real part of a complex one, which we haven't tested and which can change fast with the wavelength. The mean index doesn't rise from 656 nm to 486, where it is 3.57 and 1.97, so it has no Abbe number.", "The mean indices, the absorption, its onsets and the efficiency are from n and k averaged over the three principal polarisations, whose permittivities are the eigenvalues of the complex tensor. The electronic permittivity is the mean of those eigenvalues in the static limit, and so needn't be the mean index squared. At 589 nm the three polarisations have indices of 2.17, 3.31 and 4.01, and coefficients 4πk/λ of 1.8, 112 and 111 per μm. Where the polarisations differ much, a real film or powder can be far from their mean, depending on its grains' size and orientation. Strong transitions at lower photon energies push at least one polarisation's ε₁ near or below zero there. Local fields and those transitions' lifetimes would move and weaken that resonance, so the values at this wavelength are only rough.", "Sunlight (AM1.5G) offers 17.3 mA/cm² above the band gap of 1.89 eV, of which a film 500 nm thick on a mirror, with no reflection at its front, absorbs 14.4 by direct transitions. With only the radiative loss of a perfect absorber with that gap, a film's efficiency would be 20.9%. That is as uncertain as the absorption near the edge.", "The shift exceeds the gap that it corrects, so the strength of the absorption near the edge is uncertain. Where that absorption is strong, the index is uncertain too, even at long wavelengths. In a magnet one shift for all transitions is crude, and those within an ion's own shell, which colour many such crystals, are missing. If p, d or f levels of W form a band edge, spin–orbit coupling mixes them, which can brighten a weak or forbidden transition, though not one that parity forbids.", "The remaining notes are on the crystal's structure and ground state.", "Without a U, the gap in r²SCAN of a compound with moments on an open d shell can be several times too narrow."]}, "run_times": {"this_property": ["HSE06 single point with band energies (20 atoms, 24 k-points, bands at 7 k-points, spin-polarised): 44 s on 16 vCPUs (AMD EPYC).", "r²SCAN single point with independent-particle optics (20 atoms, 375 k-points, 179 bands, k·p interpolation between the k-points, spin-polarised): 2.0 min on 16 vCPUs (AMD EPYC).", "r²SCAN single point with independent-particle optics (20 atoms, 375 k-points, 1 k-point for the optics, 56 empty bands, spin-polarised): 96 s on 16 vCPUs (AMD EPYC).", "Together these used 69 vCPU-minutes."]}}